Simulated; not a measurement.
{"series": "On α-cristobalite SiO₂(101) with 4.9 F per nm², Al(CH₃)₂L hands one L to one Si atom, and leaves with one of the surface's halogen atoms", "what_changes": "the ligand L", "about": "These values are gathered from the members' own records, and the series may have further members that aren't given here. A pair of members is compared in the methods that have both. The methods disagree on it if two put it in opposite orders, each by more than any stated margin, and it's otherwise too close to tell if one is within that margin. Signs are counted likewise. A percentage is null where the mean size is within the margin. Agreement between methods doesn't show that they're right.", "quantities": [{"quantity": "the barrier from the lowest earlier minimum on the surface to the saddle, in eV", "methods_and_checks": [{"for": ["CH₃", "H", "OCH₃"], "about": "A model of a step in thermal atomic layer etching. Materials and reagents are varied systematically, so this pair needn't be a known or workable etch. A star marks what is bound to the surface. Each gas is the one written molecule, though some would condense or form dimers, as those of Al and Ga do strongly. Plane-wave PAW DFT on slabs in the DFT code, with no zero-point terms. A learned potential proposed the structures, r²SCAN+rVV10 converged them, and any other method is a single point on those. This sort missed our check against the temperatures at which chlorosilanes begin to exchange Cl for F on fluoride powders, which tests only an order. Over 14 cases, the path's highest point over the free reagent in r²SCAN+rVV10 put 16 of 22 like pairs (73%) in the measured order, where the mark was 75% and chance gives 50%. No other reagent or sort of surface was tested. Si(CH₃)₄, which doesn't react, lay above SiCl₄ on 5 of the 5 fluorides that have both values, where the mark was 5 of 6. No single step's measured barrier was found. RPBE has no dispersion term, so can put a state that dispersion binds, as it does a large adsorbed molecule, far too high. The methods' agreement is therefore also counted without it. A value “on a cluster” is a hybrid's on the slab, corrected to the named method on a cluster that is cut from it, and so isn't independent of that hybrid's. A search with twice the effort and another seed led DFT to a highest saddle or a product over 0.1 eV lower in 8 of 28 repeated cases (by up to 1.19 eV), and to another sort of outcome in 3. On bare oxides alone, it found a lower one in 4 of 7. "}, {"for": ["Cl"], "about": "A model of a step in thermal atomic layer etching. Materials and reagents are varied systematically, so this pair needn't be a known or workable etch. A star marks what is bound to the surface. Each gas is the one written molecule, though some would condense or form dimers, as those of Al and Ga do strongly. Plane-wave PAW DFT on slabs in the DFT code, with no zero-point terms. A learned potential proposed the structures, r²SCAN+rVV10 converged them, and any other method is a single point on those. This sort missed our check against the temperatures at which chlorosilanes begin to exchange Cl for F on fluoride powders, which tests only an order. Over 14 cases, the path's highest point over the free reagent in r²SCAN+rVV10 put 16 of 22 like pairs (73%) in the measured order, where the mark was 75% and chance gives 50%. No other reagent or sort of surface was tested. Si(CH₃)₄, which doesn't react, lay above SiCl₄ on 5 of the 5 fluorides that have both values, where the mark was 5 of 6. No single step's measured barrier was found. RPBE has no dispersion term, so can put a state that dispersion binds, as it does a large adsorbed molecule, far too high. The methods' agreement is therefore also counted without it. A search with twice the effort and another seed led DFT to a highest saddle or a product over 0.1 eV lower in 8 of 28 repeated cases (by up to 1.19 eV), and to another sort of outcome in 3. On bare oxides alone, it found a lower one in 4 of 7. "}], "members": [{"member": "CH₃", "note": "F* + Al(CH₃)₃ → CH₃* + AlF(CH₃)₂. Al goes to a terminal F of the same Si atom. The Al–F bond is already made at the path's start, and its forming may have a barrier.", "r²SCAN+rVV10": 0.59, "CCSD(T) on a cluster": 0.72, "HSE06-D3(BJ)": 0.62, "rev-vdW-DF2": 0.59, "RPBE": 0.79, "ωB97M-V": 0.63}, {"member": "Cl", "note": "F* + AlCl(CH₃)₂ → Cl* + AlF(CH₃)₂. Al goes to a terminal F of the same Si atom. The Al–F bond is already made at the path's start, and its forming may have a barrier. In r²SCAN+rVV10 this path's own products lie 0.2 eV above the saddle. Only a part of the step has a saddle."}, {"member": "H", "note": "F* + AlH(CH₃)₂ → H* + AlF(CH₃)₂. Al goes to a terminal F of the same Si atom. The Al–F bond is already made at the path's start, and its forming may have a barrier.", "r²SCAN+rVV10": 0.18, "CCSD(T) on a cluster": 0.27, "HSE06-D3(BJ)": 0.18, "rev-vdW-DF2": 0.17, "RPBE": 0.11, "ωB97M-V": 0.23}, {"member": "OCH₃", "note": "F* + Al(CH₃)₂(OCH₃) → OCH₃* + AlF(CH₃)₂. Al goes to a terminal F of the same Si atom. The path rises with no saddle."}], "agreement": {"margin": 0.03, "all methods but CCSD(T) on a cluster and RPBE": {"on_each_member's_sign": {"agree": 2, "disagree": 0}, "on_each_pair's_order": {"agree": 1, "disagree": 0}}, "all methods": {"on_each_member's_sign": {"agree": 2, "disagree": 0}, "on_each_pair's_order": {"agree": 1, "disagree": 0}}, "HSE06-D3(BJ) against r²SCAN+rVV10": {"on_each_member's_sign": {"agree": 2, "disagree": 0}, "on_each_pair's_order": {"agree": 1, "disagree": 0}, "mean_difference": 0.015, "mean_absolute_difference_as_percent_of_the_mean_size": 3.9, "mean_absolute_difference_in_changes_between_members_as_percent_of_their_mean_size": 7.3}, "rev-vdW-DF2 against r²SCAN+rVV10": {"on_each_member's_sign": {"agree": 2, "disagree": 0}, "on_each_pair's_order": {"agree": 1, "disagree": 0}, "mean_difference": -0.005, "mean_absolute_difference_as_percent_of_the_mean_size": 1.3, "mean_absolute_difference_in_changes_between_members_as_percent_of_their_mean_size": 2.4}, "ωB97M-V against r²SCAN+rVV10": {"on_each_member's_sign": {"agree": 2, "disagree": 0}, "on_each_pair's_order": {"agree": 1, "disagree": 0}, "mean_difference": 0.045, "mean_absolute_difference_as_percent_of_the_mean_size": 11.7, "mean_absolute_difference_in_changes_between_members_as_percent_of_their_mean_size": 2.4}, "CCSD(T) on a cluster against r²SCAN+rVV10": {"on_each_member's_sign": {"agree": 2, "disagree": 0}, "on_each_pair's_order": {"agree": 1, "disagree": 0}, "mean_difference": 0.11, "mean_absolute_difference_as_percent_of_the_mean_size": 28.6, "mean_absolute_difference_in_changes_between_members_as_percent_of_their_mean_size": 9.8}, "RPBE against r²SCAN+rVV10": {"on_each_member's_sign": {"agree": 2, "disagree": 0}, "on_each_pair's_order": {"agree": 1, "disagree": 0}, "mean_difference": 0.065, "mean_absolute_difference_as_percent_of_the_mean_size": 35.1, "mean_absolute_difference_in_changes_between_members_as_percent_of_their_mean_size": 65.9}}}, {"quantity": "the largest rise on the whole way from the reactants to the products, any desorption included, in eV", "methods_and_checks": [{"for": ["CH₃", "H", "OCH₃"], "about": "A model of a step in thermal atomic layer etching. Materials and reagents are varied systematically, so this pair needn't be a known or workable etch. A star marks what is bound to the surface. Each gas is the one written molecule, though some would condense or form dimers, as those of Al and Ga do strongly. Plane-wave PAW DFT on slabs in the DFT code, with no zero-point terms. A learned potential proposed the structures, r²SCAN+rVV10 converged them, and any other method is a single point on those. This sort missed our check against the temperatures at which chlorosilanes begin to exchange Cl for F on fluoride powders, which tests only an order. Over 14 cases, the path's highest point over the free reagent in r²SCAN+rVV10 put 16 of 22 like pairs (73%) in the measured order, where the mark was 75% and chance gives 50%. No other reagent or sort of surface was tested. Si(CH₃)₄, which doesn't react, lay above SiCl₄ on 5 of the 5 fluorides that have both values, where the mark was 5 of 6. No single step's measured barrier was found. RPBE has no dispersion term, so can put a state that dispersion binds, as it does a large adsorbed molecule, far too high. The methods' agreement is therefore also counted without it. A value “on a cluster” is a hybrid's on the slab, corrected to the named method on a cluster that is cut from it, and so isn't independent of that hybrid's. A search with twice the effort and another seed led DFT to a highest saddle or a product over 0.1 eV lower in 8 of 28 repeated cases (by up to 1.19 eV), and to another sort of outcome in 3. On bare oxides alone, it found a lower one in 4 of 7. "}, {"for": ["Cl"], "about": "A model of a step in thermal atomic layer etching. Materials and reagents are varied systematically, so this pair needn't be a known or workable etch. A star marks what is bound to the surface. Each gas is the one written molecule, though some would condense or form dimers, as those of Al and Ga do strongly. Plane-wave PAW DFT on slabs in the DFT code, with no zero-point terms. A learned potential proposed the structures, r²SCAN+rVV10 converged them, and any other method is a single point on those. This sort missed our check against the temperatures at which chlorosilanes begin to exchange Cl for F on fluoride powders, which tests only an order. Over 14 cases, the path's highest point over the free reagent in r²SCAN+rVV10 put 16 of 22 like pairs (73%) in the measured order, where the mark was 75% and chance gives 50%. No other reagent or sort of surface was tested. Si(CH₃)₄, which doesn't react, lay above SiCl₄ on 5 of the 5 fluorides that have both values, where the mark was 5 of 6. No single step's measured barrier was found. RPBE has no dispersion term, so can put a state that dispersion binds, as it does a large adsorbed molecule, far too high. The methods' agreement is therefore also counted without it. A search with twice the effort and another seed led DFT to a highest saddle or a product over 0.1 eV lower in 8 of 28 repeated cases (by up to 1.19 eV), and to another sort of outcome in 3. On bare oxides alone, it found a lower one in 4 of 7. "}], "members": [{"member": "CH₃", "note": "F* + Al(CH₃)₃ → CH₃* + AlF(CH₃)₂. Al goes to a terminal F of the same Si atom. The Al–F bond is already made at the path's start, and its forming may have a barrier.", "r²SCAN+rVV10": 0.69, "CCSD(T) on a cluster": 0.72, "HSE06-D3(BJ)": 0.64, "rev-vdW-DF2": 0.59, "RPBE": 0.96, "ωB97M-V": 0.66}, {"member": "Cl", "note": "F* + AlCl(CH₃)₂ → Cl* + AlF(CH₃)₂. Al goes to a terminal F of the same Si atom. The Al–F bond is already made at the path's start, and its forming may have a barrier. In r²SCAN+rVV10 this path's own products lie 0.2 eV above the saddle. Only a part of the step has a saddle, so this path may rise further. Its own record lists a doubt.", "r²SCAN+rVV10": 0.91, "HSE06-D3(BJ)": 0.87, "rev-vdW-DF2": 0.7, "RPBE": 1.04, "ωB97M-V": 0.89}, {"member": "H", "note": "F* + AlH(CH₃)₂ → H* + AlF(CH₃)₂. Al goes to a terminal F of the same Si atom. The Al–F bond is already made at the path's start, and its forming may have a barrier. No deeper bound state was searched for in this case.", "r²SCAN+rVV10": 0.61, "CCSD(T) on a cluster": 0.56, "HSE06-D3(BJ)": 0.53, "rev-vdW-DF2": 0.4, "RPBE": 0.2, "ωB97M-V": 0.6}, {"member": "OCH₃", "note": "F* + Al(CH₃)₂(OCH₃) → OCH₃* + AlF(CH₃)₂. Al goes to a terminal F of the same Si atom. No saddle was found on its path.", "r²SCAN+rVV10": 0.95, "CCSD(T) on a cluster": 0.87, "HSE06-D3(BJ)": 0.85, "rev-vdW-DF2": 0.67, "RPBE": 0.16, "ωB97M-V": 0.9}], "agreement": {"margin": 0.03, "all methods but CCSD(T) on a cluster and RPBE": {"on_each_member's_sign": {"agree": 4, "disagree": 0}, "on_each_pair's_order": {"agree": 5, "disagree": 0, "too_close_to_tell": 1}}, "all methods": {"on_each_member's_sign": {"agree": 4, "disagree": 0}, "on_each_pair's_order": {"agree": 3, "disagree": 3}}, "HSE06-D3(BJ) against r²SCAN+rVV10": {"on_each_member's_sign": {"agree": 4, "disagree": 0}, "on_each_pair's_order": {"agree": 5, "disagree": 0, "too_close_to_tell": 1}, "mean_difference": -0.0675, "mean_absolute_difference_as_percent_of_the_mean_size": 8.5, "mean_absolute_difference_in_changes_between_members_as_percent_of_their_mean_size": 16.9}, "rev-vdW-DF2 against r²SCAN+rVV10": {"on_each_member's_sign": {"agree": 4, "disagree": 0}, "on_each_pair's_order": {"agree": 5, "disagree": 0, "too_close_to_tell": 1}, "mean_difference": -0.2, "mean_absolute_difference_as_percent_of_the_mean_size": 25.3, "mean_absolute_difference_in_changes_between_members_as_percent_of_their_mean_size": 43.5}, "ωB97M-V against r²SCAN+rVV10": {"on_each_member's_sign": {"agree": 4, "disagree": 0}, "on_each_pair's_order": {"agree": 5, "disagree": 0, "too_close_to_tell": 1}, "mean_difference": -0.0275, "mean_absolute_difference_as_percent_of_the_mean_size": 3.5, "mean_absolute_difference_in_changes_between_members_as_percent_of_their_mean_size": 10.5}, "RPBE against r²SCAN+rVV10": {"on_each_member's_sign": {"agree": 4, "disagree": 0}, "on_each_pair's_order": {"agree": 3, "disagree": 3}, "mean_difference": -0.2, "mean_absolute_difference_as_percent_of_the_mean_size": 50.6, "mean_absolute_difference_in_changes_between_members_as_percent_of_their_mean_size": 300.0}, "CCSD(T) on a cluster against r²SCAN+rVV10": {"on_each_member's_sign": {"agree": 3, "disagree": 0}, "on_each_pair's_order": {"agree": 3, "disagree": 0}, "mean_difference": -0.0333, "mean_absolute_difference_as_percent_of_the_mean_size": 7.1, "mean_absolute_difference_in_changes_between_members_as_percent_of_their_mean_size": 32.4}}}, {"quantity": "the saddle's energy from the gas, in eV", "methods_and_checks": [{"for": ["CH₃", "H", "OCH₃"], "about": "A model of a step in thermal atomic layer etching. Materials and reagents are varied systematically, so this pair needn't be a known or workable etch. A star marks what is bound to the surface. Each gas is the one written molecule, though some would condense or form dimers, as those of Al and Ga do strongly. Plane-wave PAW DFT on slabs in the DFT code, with no zero-point terms. A learned potential proposed the structures, r²SCAN+rVV10 converged them, and any other method is a single point on those. This sort missed our check against the temperatures at which chlorosilanes begin to exchange Cl for F on fluoride powders, which tests only an order. Over 14 cases, the path's highest point over the free reagent in r²SCAN+rVV10 put 16 of 22 like pairs (73%) in the measured order, where the mark was 75% and chance gives 50%. No other reagent or sort of surface was tested. Si(CH₃)₄, which doesn't react, lay above SiCl₄ on 5 of the 5 fluorides that have both values, where the mark was 5 of 6. No single step's measured barrier was found. RPBE has no dispersion term, so can put a state that dispersion binds, as it does a large adsorbed molecule, far too high. The methods' agreement is therefore also counted without it. A value “on a cluster” is a hybrid's on the slab, corrected to the named method on a cluster that is cut from it, and so isn't independent of that hybrid's. A search with twice the effort and another seed led DFT to a highest saddle or a product over 0.1 eV lower in 8 of 28 repeated cases (by up to 1.19 eV), and to another sort of outcome in 3. On bare oxides alone, it found a lower one in 4 of 7. "}, {"for": ["Cl"], "about": "A model of a step in thermal atomic layer etching. Materials and reagents are varied systematically, so this pair needn't be a known or workable etch. A star marks what is bound to the surface. Each gas is the one written molecule, though some would condense or form dimers, as those of Al and Ga do strongly. Plane-wave PAW DFT on slabs in the DFT code, with no zero-point terms. A learned potential proposed the structures, r²SCAN+rVV10 converged them, and any other method is a single point on those. This sort missed our check against the temperatures at which chlorosilanes begin to exchange Cl for F on fluoride powders, which tests only an order. Over 14 cases, the path's highest point over the free reagent in r²SCAN+rVV10 put 16 of 22 like pairs (73%) in the measured order, where the mark was 75% and chance gives 50%. No other reagent or sort of surface was tested. Si(CH₃)₄, which doesn't react, lay above SiCl₄ on 5 of the 5 fluorides that have both values, where the mark was 5 of 6. No single step's measured barrier was found. RPBE has no dispersion term, so can put a state that dispersion binds, as it does a large adsorbed molecule, far too high. The methods' agreement is therefore also counted without it. A search with twice the effort and another seed led DFT to a highest saddle or a product over 0.1 eV lower in 8 of 28 repeated cases (by up to 1.19 eV), and to another sort of outcome in 3. On bare oxides alone, it found a lower one in 4 of 7. "}], "members": [{"member": "CH₃", "note": "F* + Al(CH₃)₃ → CH₃* + AlF(CH₃)₂. Al goes to a terminal F of the same Si atom. The Al–F bond is already made at the path's start, and its forming may have a barrier.", "r²SCAN+rVV10": 0.11, "CCSD(T) on a cluster": 0.26, "HSE06-D3(BJ)": 0.13, "rev-vdW-DF2": 0.22, "RPBE": 0.96, "ωB97M-V": 0.15}, {"member": "Cl", "note": "F* + AlCl(CH₃)₂ → Cl* + AlF(CH₃)₂. Al goes to a terminal F of the same Si atom. The Al–F bond is already made at the path's start, and its forming may have a barrier. In r²SCAN+rVV10 this path's own products lie 0.2 eV above the saddle. Only a part of the step has a saddle."}, {"member": "H", "note": "F* + AlH(CH₃)₂ → H* + AlF(CH₃)₂. Al goes to a terminal F of the same Si atom. The Al–F bond is already made at the path's start, and its forming may have a barrier.", "r²SCAN+rVV10": -0.35, "CCSD(T) on a cluster": -0.23, "HSE06-D3(BJ)": -0.36, "rev-vdW-DF2": -0.25, "RPBE": 0.2, "ωB97M-V": -0.3}, {"member": "OCH₃", "note": "F* + Al(CH₃)₂(OCH₃) → OCH₃* + AlF(CH₃)₂. Al goes to a terminal F of the same Si atom. The path rises with no saddle."}], "agreement": {"margin": 0.03, "all methods but CCSD(T) on a cluster and RPBE": {"on_each_member's_sign": {"agree": 2, "disagree": 0}, "on_each_pair's_order": {"agree": 1, "disagree": 0}}, "all methods": {"on_each_member's_sign": {"agree": 1, "disagree": 1}, "on_each_pair's_order": {"agree": 1, "disagree": 0}}, "HSE06-D3(BJ) against r²SCAN+rVV10": {"on_each_member's_sign": {"agree": 2, "disagree": 0}, "on_each_pair's_order": {"agree": 1, "disagree": 0}, "mean_difference": 0.005, "mean_absolute_difference_as_percent_of_the_mean_size": 6.5, "mean_absolute_difference_in_changes_between_members_as_percent_of_their_mean_size": 6.5}, "rev-vdW-DF2 against r²SCAN+rVV10": {"on_each_member's_sign": {"agree": 2, "disagree": 0}, "on_each_pair's_order": {"agree": 1, "disagree": 0}, "mean_difference": 0.105, "mean_absolute_difference_as_percent_of_the_mean_size": 45.7, "mean_absolute_difference_in_changes_between_members_as_percent_of_their_mean_size": 2.2}, "ωB97M-V against r²SCAN+rVV10": {"on_each_member's_sign": {"agree": 2, "disagree": 0}, "on_each_pair's_order": {"agree": 1, "disagree": 0}, "mean_difference": 0.045, "mean_absolute_difference_as_percent_of_the_mean_size": 19.6, "mean_absolute_difference_in_changes_between_members_as_percent_of_their_mean_size": 2.2}, "CCSD(T) on a cluster against r²SCAN+rVV10": {"on_each_member's_sign": {"agree": 2, "disagree": 0}, "on_each_pair's_order": {"agree": 1, "disagree": 0}, "mean_difference": 0.135, "mean_absolute_difference_as_percent_of_the_mean_size": 58.7, "mean_absolute_difference_in_changes_between_members_as_percent_of_their_mean_size": 6.5}, "RPBE against r²SCAN+rVV10": {"on_each_member's_sign": {"agree": 1, "disagree": 1}, "on_each_pair's_order": {"agree": 1, "disagree": 0}, "mean_difference": 0.7, "mean_absolute_difference_as_percent_of_the_mean_size": 304.3, "mean_absolute_difference_in_changes_between_members_as_percent_of_their_mean_size": 65.2}}}, {"quantity": "the adsorption energy, in eV", "methods_and_checks": [{"for": ["CH₃", "H", "OCH₃"], "about": "A model of a step in thermal atomic layer etching. Materials and reagents are varied systematically, so this pair needn't be a known or workable etch. A star marks what is bound to the surface. Each gas is the one written molecule, though some would condense or form dimers, as those of Al and Ga do strongly. Plane-wave PAW DFT on slabs in the DFT code, with no zero-point terms. A learned potential proposed the structures, r²SCAN+rVV10 converged them, and any other method is a single point on those. This sort missed our check against the temperatures at which chlorosilanes begin to exchange Cl for F on fluoride powders, which tests only an order. Over 14 cases, the path's highest point over the free reagent in r²SCAN+rVV10 put 16 of 22 like pairs (73%) in the measured order, where the mark was 75% and chance gives 50%. No other reagent or sort of surface was tested. Si(CH₃)₄, which doesn't react, lay above SiCl₄ on 5 of the 5 fluorides that have both values, where the mark was 5 of 6. No single step's measured barrier was found. RPBE has no dispersion term, so can put a state that dispersion binds, as it does a large adsorbed molecule, far too high. The methods' agreement is therefore also counted without it. A value “on a cluster” is a hybrid's on the slab, corrected to the named method on a cluster that is cut from it, and so isn't independent of that hybrid's. A search with twice the effort and another seed led DFT to a highest saddle or a product over 0.1 eV lower in 8 of 28 repeated cases (by up to 1.19 eV), and to another sort of outcome in 3. On bare oxides alone, it found a lower one in 4 of 7. "}, {"for": ["Cl"], "about": "A model of a step in thermal atomic layer etching. Materials and reagents are varied systematically, so this pair needn't be a known or workable etch. A star marks what is bound to the surface. Each gas is the one written molecule, though some would condense or form dimers, as those of Al and Ga do strongly. Plane-wave PAW DFT on slabs in the DFT code, with no zero-point terms. A learned potential proposed the structures, r²SCAN+rVV10 converged them, and any other method is a single point on those. This sort missed our check against the temperatures at which chlorosilanes begin to exchange Cl for F on fluoride powders, which tests only an order. Over 14 cases, the path's highest point over the free reagent in r²SCAN+rVV10 put 16 of 22 like pairs (73%) in the measured order, where the mark was 75% and chance gives 50%. No other reagent or sort of surface was tested. Si(CH₃)₄, which doesn't react, lay above SiCl₄ on 5 of the 5 fluorides that have both values, where the mark was 5 of 6. No single step's measured barrier was found. RPBE has no dispersion term, so can put a state that dispersion binds, as it does a large adsorbed molecule, far too high. The methods' agreement is therefore also counted without it. A search with twice the effort and another seed led DFT to a highest saddle or a product over 0.1 eV lower in 8 of 28 repeated cases (by up to 1.19 eV), and to another sort of outcome in 3. On bare oxides alone, it found a lower one in 4 of 7. "}], "members": [{"member": "CH₃", "note": "F* + Al(CH₃)₃ → CH₃* + AlF(CH₃)₂. The gas is bound as an adduct, by its Al to the surface's F.", "r²SCAN+rVV10": -0.49, "CCSD(T) on a cluster": -0.46, "HSE06-D3(BJ)": -0.49, "rev-vdW-DF2": -0.38, "RPBE": 0.17, "ωB97M-V": -0.49}, {"member": "Cl", "note": "F* + AlCl(CH₃)₂ → Cl* + AlF(CH₃)₂. The gas is bound as an adduct, by its Al to the surface's F. Its own record lists a doubt.", "r²SCAN+rVV10": -0.59, "HSE06-D3(BJ)": -0.6, "rev-vdW-DF2": -0.46, "RPBE": 0.13, "ωB97M-V": -0.6}, {"member": "H", "note": "F* + AlH(CH₃)₂ → H* + AlF(CH₃)₂. The gas is bound as an adduct, by its Al to the surface's F.", "r²SCAN+rVV10": -0.53, "CCSD(T) on a cluster": -0.5, "HSE06-D3(BJ)": -0.55, "rev-vdW-DF2": -0.42, "RPBE": 0.09, "ωB97M-V": -0.53}, {"member": "OCH₃", "note": "F* + Al(CH₃)₂(OCH₃) → OCH₃* + AlF(CH₃)₂. The gas is bound as an adduct, by its Al to the surface's O.", "r²SCAN+rVV10": -1.28, "CCSD(T) on a cluster": -1.22, "HSE06-D3(BJ)": -1.2, "rev-vdW-DF2": -1.02, "RPBE": 0.16, "ωB97M-V": -1.27}], "agreement": {"margin": 0.03, "all methods but CCSD(T) on a cluster and RPBE": {"on_each_member's_sign": {"agree": 4, "disagree": 0}, "on_each_pair's_order": {"agree": 6, "disagree": 0}}, "all methods": {"on_each_member's_sign": {"agree": 0, "disagree": 4}, "on_each_pair's_order": {"agree": 2, "disagree": 2, "too_close_to_tell": 2}}, "HSE06-D3(BJ) against r²SCAN+rVV10": {"on_each_member's_sign": {"agree": 4, "disagree": 0}, "on_each_pair's_order": {"agree": 6, "disagree": 0}, "mean_difference": 0.0125, "mean_absolute_difference_as_percent_of_the_mean_size": 3.8, "mean_absolute_difference_in_changes_between_members_as_percent_of_their_mean_size": 12.8}, "rev-vdW-DF2 against r²SCAN+rVV10": {"on_each_member's_sign": {"agree": 4, "disagree": 0}, "on_each_pair's_order": {"agree": 6, "disagree": 0}, "mean_difference": 0.152, "mean_absolute_difference_as_percent_of_the_mean_size": 21.1, "mean_absolute_difference_in_changes_between_members_as_percent_of_their_mean_size": 19.3}, "ωB97M-V against r²SCAN+rVV10": {"on_each_member's_sign": {"agree": 4, "disagree": 0}, "on_each_pair's_order": {"agree": 6, "disagree": 0}, "mean_difference": 0.0, "mean_absolute_difference_as_percent_of_the_mean_size": 0.7, "mean_absolute_difference_in_changes_between_members_as_percent_of_their_mean_size": 2.5}, "RPBE against r²SCAN+rVV10": {"on_each_member's_sign": {"agree": 0, "disagree": 4}, "on_each_pair's_order": {"agree": 2, "disagree": 2, "too_close_to_tell": 2}, "mean_difference": 0.86, "mean_absolute_difference_as_percent_of_the_mean_size": 119.0, "mean_absolute_difference_in_changes_between_members_as_percent_of_their_mean_size": 103.7}, "CCSD(T) on a cluster against r²SCAN+rVV10": {"on_each_member's_sign": {"agree": 3, "disagree": 0}, "on_each_pair's_order": {"agree": 3, "disagree": 0}, "mean_difference": 0.04, "mean_absolute_difference_as_percent_of_the_mean_size": 5.2, "mean_absolute_difference_in_changes_between_members_as_percent_of_their_mean_size": 3.8}}}, {"quantity": "the reaction energy, in eV", "methods_and_checks": [{"for": ["CH₃", "H", "OCH₃"], "about": "A model of a step in thermal atomic layer etching. Materials and reagents are varied systematically, so this pair needn't be a known or workable etch. A star marks what is bound to the surface. Each gas is the one written molecule, though some would condense or form dimers, as those of Al and Ga do strongly. Plane-wave PAW DFT on slabs in the DFT code, with no zero-point terms. A learned potential proposed the structures, r²SCAN+rVV10 converged them, and any other method is a single point on those. This sort missed our check against the temperatures at which chlorosilanes begin to exchange Cl for F on fluoride powders, which tests only an order. Over 14 cases, the path's highest point over the free reagent in r²SCAN+rVV10 put 16 of 22 like pairs (73%) in the measured order, where the mark was 75% and chance gives 50%. No other reagent or sort of surface was tested. Si(CH₃)₄, which doesn't react, lay above SiCl₄ on 5 of the 5 fluorides that have both values, where the mark was 5 of 6. No single step's measured barrier was found. RPBE has no dispersion term, so can put a state that dispersion binds, as it does a large adsorbed molecule, far too high. The methods' agreement is therefore also counted without it. A value “on a cluster” is a hybrid's on the slab, corrected to the named method on a cluster that is cut from it, and so isn't independent of that hybrid's. A search with twice the effort and another seed led DFT to a highest saddle or a product over 0.1 eV lower in 8 of 28 repeated cases (by up to 1.19 eV), and to another sort of outcome in 3. On bare oxides alone, it found a lower one in 4 of 7. "}, {"for": ["Cl"], "about": "A model of a step in thermal atomic layer etching. Materials and reagents are varied systematically, so this pair needn't be a known or workable etch. A star marks what is bound to the surface. Each gas is the one written molecule, though some would condense or form dimers, as those of Al and Ga do strongly. Plane-wave PAW DFT on slabs in the DFT code, with no zero-point terms. A learned potential proposed the structures, r²SCAN+rVV10 converged them, and any other method is a single point on those. This sort missed our check against the temperatures at which chlorosilanes begin to exchange Cl for F on fluoride powders, which tests only an order. Over 14 cases, the path's highest point over the free reagent in r²SCAN+rVV10 put 16 of 22 like pairs (73%) in the measured order, where the mark was 75% and chance gives 50%. No other reagent or sort of surface was tested. Si(CH₃)₄, which doesn't react, lay above SiCl₄ on 5 of the 5 fluorides that have both values, where the mark was 5 of 6. No single step's measured barrier was found. RPBE has no dispersion term, so can put a state that dispersion binds, as it does a large adsorbed molecule, far too high. The methods' agreement is therefore also counted without it. A search with twice the effort and another seed led DFT to a highest saddle or a product over 0.1 eV lower in 8 of 28 repeated cases (by up to 1.19 eV), and to another sort of outcome in 3. On bare oxides alone, it found a lower one in 4 of 7. "}], "members": [{"member": "CH₃", "note": "F* + Al(CH₃)₃ → CH₃* + AlF(CH₃)₂.", "r²SCAN+rVV10": -0.74, "CCSD(T) on a cluster": -0.74, "HSE06-D3(BJ)": -0.77, "rev-vdW-DF2": -0.82, "RPBE": -0.71, "ωB97M-V": -0.77}, {"member": "Cl", "note": "F* + AlCl(CH₃)₂ → Cl* + AlF(CH₃)₂. Its own record lists a doubt.", "r²SCAN+rVV10": 0.32, "HSE06-D3(BJ)": 0.27, "rev-vdW-DF2": 0.24, "RPBE": 0.31, "ωB97M-V": 0.29}, {"member": "H", "note": "F* + AlH(CH₃)₂ → H* + AlF(CH₃)₂.", "r²SCAN+rVV10": -0.49, "CCSD(T) on a cluster": -0.5, "HSE06-D3(BJ)": -0.51, "rev-vdW-DF2": -0.57, "RPBE": -0.6, "ωB97M-V": -0.51}, {"member": "OCH₃", "note": "F* + Al(CH₃)₂(OCH₃) → OCH₃* + AlF(CH₃)₂.", "r²SCAN+rVV10": -0.32, "CCSD(T) on a cluster": -0.35, "HSE06-D3(BJ)": -0.36, "rev-vdW-DF2": -0.35, "RPBE": -0.26, "ωB97M-V": -0.36}], "agreement": {"margin": 0.03, "all methods but CCSD(T) on a cluster and RPBE": {"on_each_member's_sign": {"agree": 4, "disagree": 0}, "on_each_pair's_order": {"agree": 6, "disagree": 0}}, "all methods": {"on_each_member's_sign": {"agree": 4, "disagree": 0}, "on_each_pair's_order": {"agree": 6, "disagree": 0}}, "HSE06-D3(BJ) against r²SCAN+rVV10": {"on_each_member's_sign": {"agree": 4, "disagree": 0}, "on_each_pair's_order": {"agree": 6, "disagree": 0}, "mean_difference": -0.035, "mean_absolute_difference_as_percent_of_the_mean_size": 7.5, "mean_absolute_difference_in_changes_between_members_as_percent_of_their_mean_size": 3.0}, "rev-vdW-DF2 against r²SCAN+rVV10": {"on_each_member's_sign": {"agree": 4, "disagree": 0}, "on_each_pair's_order": {"agree": 6, "disagree": 0}, "mean_difference": -0.0675, "mean_absolute_difference_as_percent_of_the_mean_size": 14.4, "mean_absolute_difference_in_changes_between_members_as_percent_of_their_mean_size": 4.5}, "ωB97M-V against r²SCAN+rVV10": {"on_each_member's_sign": {"agree": 4, "disagree": 0}, "on_each_pair's_order": {"agree": 6, "disagree": 0}, "mean_difference": -0.03, "mean_absolute_difference_as_percent_of_the_mean_size": 6.4, "mean_absolute_difference_in_changes_between_members_as_percent_of_their_mean_size": 1.8}, "RPBE against r²SCAN+rVV10": {"on_each_member's_sign": {"agree": 4, "disagree": 0}, "on_each_pair's_order": {"agree": 6, "disagree": 0}, "mean_difference": -0.0075, "mean_absolute_difference_as_percent_of_the_mean_size": 11.2, "mean_absolute_difference_in_changes_between_members_as_percent_of_their_mean_size": 16.4}, "CCSD(T) on a cluster against r²SCAN+rVV10": {"on_each_member's_sign": {"agree": 3, "disagree": 0}, "on_each_pair's_order": {"agree": 3, "disagree": 0}, "mean_difference": -0.0133, "mean_absolute_difference_as_percent_of_the_mean_size": 2.6, "mean_absolute_difference_in_changes_between_members_as_percent_of_their_mean_size": 7.1}}}]}